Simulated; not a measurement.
{"formula": "RbOH·H2O", "space_group": "Cmc2_1", "property": "point defect", "of": {"defect": "F on O's site", "site": ["O", "4a", 0, 0.1592, 0.4905]}, "method": {"name": "r²SCAN supercell at one k-point, searched from several starting structures in PBEsol, corrected for its size, and set against HSE06's band edges", "program": "VASP 6.6.1, with our DFT code for the band edges and the permittivity, and pydefect 0.10.1 for the correction"}, "notes": ["Charges from +1 to −1 were calculated, in a supercell of 72 atoms whose images lie 10.3 Å apart. There, at one mean-value k-point, away from Γ, VASP relaxed twelve defect structures with PBEsol, and then, with r²SCAN, the best at each charge that the defect held. A relaxation stops, often at its first step in the second functional, once it is predicted to gain under 4 meV more in the first or 8 meV in the second, and that gain is counted. One that runs out of steps may have up to 50 meV left. The size correction (after Kumagai and Oba) uses a static permittivity of 5.1 to 8.0 by axis. Of two sites it is on the one that is lowest at a charge of +1, by 0.11 eV in PBEsol. Its other charges were started only there, and on another site its levels may differ.", "The remaining notes are on the crystal's structure and ground state.", "The gap in r²SCAN is typically 20 to 30% too narrow, by our tests."], "caution": "Some of these results are doubtful; see the notes after them.", "structure": {"cell": {"a": 4.225, "b": 10.909, "c": 5.973}, "sites": [["Rb", "4a", 0, 0.1526, 0], ["O", "4a", 0, 0.1592, 0.4905], ["O", "4a", 0, 0.4666, 0.1015], ["H", "4a", 0, 0.4892, 0.2582], ["H", "8b", 0.1914, 0.1088, 0.5355]], "relaxed_in": "r²SCAN", "starting_structure": "a calculated one from the Materials Project"}, "values": {"host_band_gap_eV": 6.14, "stable_charges": [1, -1], "transition_levels": [{"charges": "+1/-1", "above_valence_band_eV": 3.99, "below_conduction_band_eV": 2.15}], "formation_energy_with_fermi_level_at_valence_band_top_eV": {"+1": -2.72, "-1": 5.26}, "formation_energy_with_fermi_level_in_mid_gap_eV": 0.35, "growth_for_these_energies": {"favours_the_defect": "most", "chemical_potentials_from_elements_at_0_K_eV": {"F": -3.78, "O": -1.82}, "in_equilibrium_with": ["H₂ gas at 1000 K and 1 bar", "solid RbF·H₂O from the Materials Project"]}}, "ground_state": {"method": "r²SCAN", "program": "our DFT code", "energy_above_hull_meV_per_atom": 0, "magnetic_order": "none"}, "notes_on_the_results": {"notes": ["Aligned by the mean electrostatic potential, HSE06's valence-band top lies 0.79 eV below r²SCAN's, and its conduction-band bottom 0.28 eV above r²SCAN's, whose gap is 5.07 eV with the supercell's settings. Unless it is said below, a deep level stays put while those edges move, so its depth changes by that edge's shift.", "The level (+1/−1) takes more than one electron at once (negative U), and there the charge 0 lies 2.00 eV higher by a hydrogen-like estimate.", "At a charge of +1, it has 2 H at 1.58 Å, where O had 2 H at 1.01 Å, and 2 H atoms have moved 0.7 Å away from the defect's site. At a charge of −1, it has 2 H at 1.76 Å, where O had 2 H at 1.01 Å (of which 1 H is now 3.38 Å away), and one H atom has moved 4.3 Å off its site.", "At a charge of +1 and −1 at least one starting structure didn't settle, or rearranged the whole cell, and is left out.", "F₂, H₂ and O₂ are taken as no richer than at 1000 K and 1 bar, and all else is at 0 K. With the Fermi level less than 2.72 eV above the valence-band top, or less than 0.88 eV below the conduction-band bottom, its energy is below zero, so it would form until it had pushed the Fermi level back.", "Only the nearest neighbours are listed, so longer bonds may be left out. HSE06 often makes so wide a gap too narrow, by a few tenths of an eV or, in the widest, by over 2 eV, so levels may lie further from one edge or both than is given, and one just inside the true gap may be missed. The edges' error also passes into the formation energies of charged states, and of those with a shallow or localised carrier.", "Another form of this crystal is 1 meV per atom lower, so this one may be unstable to a distortion that this supercell can't hold."], "on_the_method": {"known_error": "Twenty donors' levels were 0.15 eV from measured ones on average, but the seven deeper than 0.1 eV were 0.4 off and the worst 1.4; formation energies were 0.5 eV off for Schottky and Frenkel pairs, nearly all in halides, and a like calculation of neutral oxygen vacancies was 0.8 eV off."}}, "run_times": {"this_property": ["Our DFT code, r²SCAN single point (12 atoms, 80 k-points): 7 s on 4 vCPUs (Intel Xeon).", "Our DFT code, HSE06 single point with band energies (12 atoms, 48 k-points, bands at 1 k-point): 20 s on 16 vCPUs (Intel Xeon).", "Our DFT code, r²SCAN single point with band energies (12 atoms, 144 k-points, bands at 4 k-points): 13 s on 4 vCPUs (Intel Xeon).", "Our DFT code, r²SCAN DFPT Γ-point phonons, permittivity and Born charges with their ground state (12 atoms, 80 k-points, further k-points of its own for the field's response): 17 s on 16 vCPUs (AMD EPYC).", "pydefect, finite-size charge corrections, 12 runs: 2 to 3 s each on 4 vCPUs (AMD EPYC), summing to 28 s.", "Its runs, timed or not, include those on the perfect crystal, and any on an element, but not those behind its hull of competing phases."]}}